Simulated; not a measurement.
{"formula": "DyYO2(CN2)", "space_group": "P3m1", "property": "effective masses", "method": {"name": "r²SCAN without spin–orbit coupling or phonons, as the bare bands' conductivity masses, averaged over each edge's carriers at 300 K", "program": "Our DFT code and BoltzTraP2 26.3.1"}, "notes": ["A carrier's mass is the harmonic mean over directions.", "The distance to the next band is the least at one k-point, among the states within 0.1 eV of the edge.", "Real 4f levels, which are left out, can lie within the gap, and then take the place of a band edge.", "The remaining notes are on the crystal's structure and ground state.", "Dy is calculated as trivalent, with its 4f electrons held in the core, so their moment and levels are left out. Its PAW file is pslibrary's, regenerated with an added f projector that was set by agreement with VASP.", "The gap in r²SCAN is usually too narrow, but the 4f levels that are left out, above all Pr's and Tb's, can really lie inside a wide gap, and make the real one narrower still."], "caution": "Some of these results are doubtful; see the notes after them.", "values": {"electron_mass_mₑ": 0.78, "electron_masses_by_direction_mₑ": {"in the ab plane": 0.64, "along c": 1.4}, "electron_density_of_states_mass_mₑ": 0.8, "effective_density_of_conduction_states_at_300_K_per_cm3": 1.8e+19, "conduction_bottom_at": "Γ", "distance_to_the_next_conduction_band_eV": 1.19, "hole_mass_mₑ": 3.0, "hole_masses_by_direction_mₑ": {"in the ab plane": 2.9, "along c": 3.4}, "hole_density_of_states_mass_mₑ": 8.1, "effective_density_of_valence_states_at_300_K_per_cm3": 5.8e+20, "valence_top_at": "Γ", "distance_to_the_next_valence_band_eV": 0.0}, "structure": {"cell": {"a": 3.707, "c": 8.167}, "sites": [["Dy", "1a", 0, 0, 0], ["Y", "1b", "1/3", "2/3", 0.3545], ["C", "1c", "2/3", "1/3", 0.6771], ["O", "1a", 0, 0, 0.2795], ["O", "1b", "1/3", "2/3", 0.0737], ["N", "1c", "2/3", "1/3", 0.5268], ["N", "1c", "2/3", "1/3", 0.8272]], "relaxed_in": "r²SCAN", "starting_structure": "a calculated one from the Open Quantum Materials Database"}, "ground_state": {"method": "r²SCAN", "program": "our DFT code", "energy_above_hull_meV_per_atom": 0, "magnetic_order_without_4f_moments": "none"}, "notes_on_the_results": {"on_the_method": {"known_error": "We have no test on bands as narrow as its holes', whose masses depend strongly on the functional, and whose real carriers often hop as small polarons."}}, "run_times": {"this_property": ["Our DFT code, r²SCAN single point with band energies, 6 runs (7 atoms, 108 k-points): from 3 s (bands at 1 k-point) to 10 s (bands at 320 k-points) on 4 vCPUs, summing to 49 s.", "BoltzTraP2, band interpolation and Boltzmann transport (7 atoms, 3 bands, 569 irreducible k-points): 8 s on 4 vCPUs (AMD EPYC).", "Together these used 3.8 vCPU-minutes."]}}